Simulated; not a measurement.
{"formula": "C18H14ClNO4", "space_group": "P-1", "property": "spin–orbit splittings at the band edges", "method": {"name": "r²SCAN with spin–orbit coupling", "program": "dft", "known_error": "In our tests on 11 semiconductors with no atom heavier than tellurium, r²SCAN's split-off energies were typically 5% under the measured ones (in Carrier and Wei, arXiv:cond-mat/0403409), while its gaps are usually too narrow, and its spin splittings have had only one test against measurement (Sakano et al., arXiv:1205.3005)."}, "notes": ["The bands, and so the gap, were made self-consistent with spin–orbit coupling, with no atom moved.", "The crystal has an inversion, which with time reversal keeps every level twofold, so no band's spins are split.", "Coordinates of k are in the reciprocal axes of the conventional cell.", "The remaining notes are on the crystal's structure and ground state.", "In a crystal of molecules, the gap in r²SCAN+rVV10 was typically 35 to 45% narrower than by G₀W₀ in our tests."], "structure": {"cell": {"a": 7.749, "b": 8.865, "c": 12.137, "alpha": 110.44, "beta": 96.5, "gamma": 104.45}, "sites": [["C", "2i", 0.0037, 0.1257, 0.2281], ["C", "2i", 0.025, 0.8587, 0.2049], ["C", "2i", 0.073, 0.7122, 0.1663], ["C", "2i", 0.0779, 0.9867, 0.1631], ["C", "2i", 0.1322, 0.9654, 0.7161], ["C", "2i", 0.1488, 0.2866, 0.325], ["C", "2i", 0.1783, 0.6955, 0.0794], ["C", "2i", 0.1825, 0.9686, 0.0769], ["C", "2i", 0.2314, 0.8206, 0.0347], ["C", "2i", 0.263, 0.2014, 0.4978], ["C", "2i", 0.2683, 0.3664, 0.254], ["C", "2i", 0.2862, 0.2581, 0.4061], ["C", "2i", 0.389, 0.7054, 0.5532], ["C", "2i", 0.4049, 0.5761, 0.7605], ["C", "2i", 0.4143, 0.188, 0.563], ["C", "2i", 0.4147, 0.7657, 0.4626], ["C", "2i", 0.4393, 0.5074, 0.8543], ["C", "2i", 0.4586, 0.3045, 0.3814], ["H", "2i", 0.0325, 0.5914, 0.6609], ["H", "2i", 0.0298, 0.6138, 0.1999], ["H", "2i", 0.0652, 0.8295, 0.8319], ["H", "2i", 0.1474, 0.8896, 0.6278], ["H", "2i", 0.1306, 0.1703, 0.5201], ["H", "2i", 0.2165, 0.5811, 0.0464], ["H", "2i", 0.2234, 0.0653, 0.0413], ["H", "2i", 0.2545, 0.6629, 0.5681], ["H", "2i", 0.3109, 0.8034, 0.9659], ["H", "2i", 0.2976, 0.7743, 0.4098], ["H", "2i", 0.3088, 0.4617, 0.8755], ["H", "2i", 0.4003, 0.1435, 0.635], ["H", "2i", 0.4636, 0.3941, 0.065], ["H", "2i", 0.499, 0.4052, 0.8227], ["O", "2i", 0.0622, 0.3969, 0.3926], ["O", "2i", 0.0805, 0.104, 0.711], ["O", "2i", 0.2114, 0.4141, 0.1798], ["O", "2i", 0.2553, 0.5864, 0.7275], ["N", "2i", 0.4487, 0.3679, 0.2882], ["Cl", "2i", 0.3614, 0.0437, 0.814]], "relaxed_in": "r²SCAN+rVV10", "starting_structure": "a measured one from the Crystallography Open Database"}, "values": {"r²SCAN_gap_without_the_coupling_eV": 3.3, "r²SCAN_gap_with_the_coupling_eV": 3.3, "valence_top_at": "zone-boundary point k = (0, 0, 0.5)", "conduction_bottom_at": "zone-boundary point k = (0, 0, 0.5)", "valence_spin_splitting_meV": 0, "valence_spin_splitting_coefficient_α_eV_Å": 0, "conduction_spin_splitting_meV": 0, "conduction_spin_splitting_coefficient_α_eV_Å": 0}, "ground_state": {"method": "r²SCAN+rVV10", "program": "dft", "energy_above_hull_meV_per_atom": 253, "magnetic_order": "none"}, "notes_on_the_results": {"notes": ["Without the coupling, neither edge is a threefold level that lies clear of the other bands, so no split-off energy is given.", "The remaining notes are on the crystal's structure and ground state.", "Its volume ends 6% smaller than in the measured structure from which it began. The calculation leaves out thermal and zero-point expansion."]}, "run_times": {"this_property": ["r²SCAN single point, 2 runs (76 atoms): 8 s (18 k-points) and 20 s (60 k-points) on 16 vCPUs (AMD EPYC).", "r²SCAN single point with band energies, 2 runs (76 atoms, 18 k-points): 18 s (bands at 47 k-points) and 29 s (bands at 67 k-points) on 16 vCPUs (AMD EPYC).", "r²SCAN+SOC single point with band energies (76 atoms, 18 k-points, with a search for the band edges over many further k-points): 39 s on 16 vCPUs (AMD EPYC).", "Together these used 30 vCPU-minutes."]}}